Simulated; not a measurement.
{"formula": "Li2Cu3(SeO3)2(SeO4)2", "space_group": "C2/c", "property": "lattice thermal conductivity", "of": {"temperature_K": 600}, "method": {"name": "the phonons' Boltzmann equation with three-phonon, four-phonon and isotope scattering but none by spins, and wave-like tunnelling between branches, on forces from r²SCAN", "program": "The DFT code, phono3py 4.13 and FourPhonon 1.3, with our own scripts for the force constants", "known_error": "In our test of r²SCAN near 300 K on 7 crystals with such strongly damped phonons, it was typically a factor of 1.4 from the measured value, and mostly too low. None of those was a metal or a magnet, or held hydrogen."}, "notes": ["The crystal is taken as perfectly ordered, and any mixing of its elements on one kind of site, as in a solid solution, would usually lower the conductivity, and greatly if their masses differ widely.", "The conductivity is a mean over directions, for the perfect lattice as it is at 0 K, whether or not that survives to this temperature.", "The force constants were fitted to the forces in 36 randomly displaced supercells, with Born charges found by perturbation theory with PBEsol+U, on the crystal as relaxed in that, with a U of 7 eV on Cu.", "The strongest bonds set the cubic forces' share, which says little of a loosely held atom.", "The carriers' medians are weighted by the heat that each mode carries, and that of the free path needn't be the product of the other two. These medians follow whichever modes still carry the heat, so more scattering can raise them.", "Branches are counted from the lowest at each wavevector.", "The phonons' mesh has 90 wavevectors, and a listed mode's share of the heat is that of all its equivalent wavevectors together. The modes nearest Γ also stand for the longer waves that the mesh misses, so their shares, and those of the lowest frequencies, depend on the mesh. The four-phonon rates are sampled at random, so the lifetime and share of a mode that is scattered mostly that way can be far off.", "Tunnelling between branches is in the conductivity, and is left out of the shares of the heat and of the medians.", "An element's sites are numbered in the order in which the structure lists them.", "The heat capacity and the diffusivity too are the vibrations' alone.", "Wavevectors q are in the reciprocal axes of the conventional cell.", "The remaining notes are on the crystal's structure and ground state.", "r²SCAN can choose the wrong magnetic order, or give one to a crystal that really has none."], "caution": "Some of these results are doubtful; see the notes after them.", "values": {"conductivity_W_per_m_K": 1.2, "conductivity_by_axis_W_per_m_K": {"a": 1.2, "b": 1.4, "c": 0.92}, "principal_conductivities_W_per_m_K": [0.91, 1.3, 1.4], "isotopically_pure_conductivity_W_per_m_K": 1.2, "conductivity_in_100_nm_grains_W_per_m_K": 1.1, "conductivity_by_axis_within_one_100_nm_grain_W_per_m_K": {"a": 1.0, "b": 1.3, "c": 0.82}, "frequency_below_which_heat_is_carried_in_100_nm_grains_cm-1": {"50%": 41, "90%": 145}, "percent_of_heat_by_the_lowest_three_branches_in_100_nm_grains": 62, "lattice_thermal_diffusivity_mm2_per_s": 0.4, "isochoric_heat_capacity_MJ_per_m3_K": 2.96, "heat_carriers": {"median_free_path_nm": 12, "median_speed_km_per_s": 2.0, "median_lifetime_ps": 5.6, "percent_of_heat_capacity_that_carries_half_the_heat": 0.42}, "frequency_below_which_heat_is_carried_cm-1": {"50%": 39, "90%": 111}, "percent_of_heat_by_frequency_cm-1": {"0 to 25": 21, "25 to 50": 45, "50 to 75": 20, "75 to 100": 3, "100 to 125": 1, "125 to 150": 1, "150 to 175": 1, "175 to 200": 1, "200 to 225": 1, "225 to 250": 1, "over 250": 4}, "percent_of_heat_by_branch": {"1": 29, "2": 25, "3": 13, "4": 8, "5": 6, "6": 2, "7 to 138": 18}, "modes_that_carry_the_most_heat": [{"branch": 1, "at": "q = (1/3, 0, −1/3)", "equivalent_wavevectors": 2, "frequency_cm-1": 17, "speed_km_per_s": 3.0, "lifetime_ps": 23, "percent_of_heat": 6.8}, {"branch": 3, "at": "q = (1/3, 0, 0)", "equivalent_wavevectors": 2, "frequency_cm-1": 34, "speed_km_per_s": 4.7, "lifetime_ps": 8.4, "percent_of_heat": 5.0}, {"branch": 1, "at": "q = (1/3, 0, 0)", "equivalent_wavevectors": 2, "frequency_cm-1": 14, "speed_km_per_s": 2.3, "lifetime_ps": 32, "percent_of_heat": 4.6}, {"branch": 2, "at": "q = (1/3, 1/5, 0)", "equivalent_wavevectors": 4, "frequency_cm-1": 41, "speed_km_per_s": 2.8, "lifetime_ps": 6.0, "percent_of_heat": 4.3}, {"branch": 2, "at": "q = (0, 1/5, 0)", "equivalent_wavevectors": 2, "frequency_cm-1": 32, "speed_km_per_s": 2.4, "lifetime_ps": 8.7, "percent_of_heat": 3.0}, {"branch": 2, "at": "q = (1/3, 0, −1/3)", "equivalent_wavevectors": 2, "frequency_cm-1": 17, "speed_km_per_s": 2.2, "lifetime_ps": 16, "percent_of_heat": 2.5}, {"branch": 1, "at": "q = (1/3, 1/5, 0)", "equivalent_wavevectors": 4, "frequency_cm-1": 33, "speed_km_per_s": 1.9, "lifetime_ps": 7.0, "percent_of_heat": 2.5}, {"branch": 2, "at": "q = (1/3, 1/5, −1/3)", "equivalent_wavevectors": 4, "frequency_cm-1": 37, "speed_km_per_s": 2.2, "lifetime_ps": 5.7, "percent_of_heat": 2.4}], "heat_capacity_weighted_anharmonic_linewidth_percent_of_frequency": 6.0, "that_linewidth_without_four_phonon_scattering_percent": 3.7, "cubic_forces_at_classical_thermal_displacements_percent_of_harmonic": 24, "four_phonon_percent_of_heat_carrying_phonons_scattering": 19, "tunnelling_percent_of_conductivity": 41}, "structure": {"cell": {"a": 21.024, "b": 4.987, "c": 14.586, "beta": 129.71}, "sites": [["Li", "8f", 0.1806, 0.0129, 0.376], ["Cu", "4a", 0, 0, 0], ["Cu", "8f", 0.1143, 0.4942, 0.9696], ["Se", "8f", 0.082, 0.4714, 0.7073], ["Se", "8f", 0.1857, 0.0243, 0.0982], ["O", "8f", 0.0047, 0.3495, 0.366], ["O", "8f", 0.081, 0.2786, 0.6126], ["O", "8f", 0.0857, 0.1651, 0.0103], ["O", "8f", 0.0962, 0.2813, 0.8105], ["O", "8f", 0.1572, 0.311, 0.2661], ["O", "8f", 0.1728, 0.1765, 0.4926], ["O", "8f", 0.2216, 0.3112, 0.0818]], "relaxed_in": "r²SCAN", "starting_structure": "a calculated one from the Materials Project"}, "ground_state": {"method": "r²SCAN", "program": "dft", "energy_above_hull_meV_per_atom": 0, "magnetic_order": "antiferromagnetic"}, "notes_on_the_results": {"notes": ["The direction of the lowest principal value lies 5° from c.", "The forces are those of the antiferromagnetic state that was calculated, at 0 K. Its spins then have less symmetry than the crystal, so the fit averages the force constants over their domains, and misses the harmonic forces by 0.5%. Heat that the spins carry is left out, and so is their scattering of phonons. That scattering would lower the lattice's part, above all where the spins are disordered. In our test at 300 K, MnF₂, MnO and MnTe, and NiO and Fe₂O₃ with a U, came out at 0.7 to 1.4 times their measured conductivities, but Cr₂O₃ at 3.4 times.", "The conductivity would be 15% higher without four-phonon scattering, and unchanged in the relaxation-time approximation.", "Our own correction for the longest sound waves, which phono3py's mesh samples poorly, gives 11% of the conductivity.", "The grains' walls are taken to scatter every phonon. The conductivity in grains includes 0.49 W/(m K) of tunnelling, which was calculated again with the walls' scattering added to the modes' widths. The values by axis within one grain include tunnelling.", "Tunnelling isn't calculated again for the mean values without four-phonon scattering and with one isotope of each element, but is held at 0.49 W/(m K).", "By the fitted force constants, the lowest optical mode at Γ is 53 cm⁻¹, with 44% of its kinetic energy on Se (34% on Se2), 29% on O and 26% on Cu (16% on Cu2 and 10% on Cu1); and the lowest mode of the waves that double the cell, at q = (1, 0, 1/2), is 30 cm⁻¹, with 42% of its kinetic energy on Se (23% on Se2 and 19% on Se1), 30% on O and 26% on Cu (19% on Cu2). Under 40 cm⁻¹ the fit can be off by tens of cm⁻¹, and can hide a weak instability. A mode can be low because its atoms are heavy, so these shares needn't show which atom is held most loosely.", "At 600 K its phonons are strongly damped. Heat then also shifts their frequencies, which is left out, and can change the value by a third or more.", "A separate calculation of its harmonic spectrum, by frozen waves, found no imaginary mode at its own wavevectors.", "The remaining notes are on the crystal's structure and ground state.", "Without a U, the gap in r²SCAN of a compound with moments on an open d shell can be several times too narrow."]}, "run_times": {"this_property": ["Drawing of randomly displaced supercells: 12 s on 4 vCPUs (Intel Xeon).", "r²SCAN single point, 38 runs (spin-polarised): from 1.9 min (276 atoms, 2 k-points) to 12 min (460 atoms, 2 k-points) on 16 vCPUs, summing to 3.1 h.", "r²SCAN single point, out of memory, 2 runs (460 atoms, 2×2×2 k-mesh, spin-polarised): 13 to 15 s each on 16 vCPUs (Intel Xeon).", "PBEsol+U single point, 3 runs (92 atoms, spin-polarised): from 23 s to 78 s (both of those: 12 k-points) on 16 vCPUs, summing to 2.7 min.", "PBEsol+U search for the lowest filling of the orbitals (92 atoms, 4 k-points, spin-polarised, light settings): 73 s on 16 vCPUs (Intel Xeon).", "PBEsol+U relaxation (92 atoms, 12 k-points, spin-polarised, 9 steps): 2.5 min on 16 vCPUs (Intel Xeon).", "PBEsol+U single point with band energies, 3 runs (92 atoms, 45 k-points, spin-polarised): from 75 s (bands at 15 k-points) to 4.8 min (bands at 38 k-points) on 16 vCPUs, summing to 9.5 min.", "PBEsol+U DFPT permittivity and Born charges with their ground state (92 atoms, 18 k-points, further k-points of its own for the field's response, spin-polarised): 6.4 min on 16 vCPUs (Intel Xeon).", "phono3py and FourPhonon, phonon Boltzmann transport with three-phonon scattering and randomly sampled four-phonon processes, after a fit of force constants to given forces (46 atoms, 90 three-phonon q-points): 15 min on 16 vCPUs (Intel Xeon).", "Together these used 60 vCPU-hours."]}}